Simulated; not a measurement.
{"formula": "LiPr4Ge4", "space_group": "Pnma", "property": "band gap", "method": {"name": "HSE06, without phonons or spin–orbit coupling", "program": "our DFT code", "known_error": "In our tests HSE06 closed several narrow gaps, of up to 0.3 eV, and an optical one of 0.75 eV. A zero can also be false where the real crystal has a lower symmetry."}, "notes": ["The remaining notes are on the crystal's structure and ground state.", "Pr is calculated as trivalent, with its 4f electrons held in the core, so their moment and levels are left out. Its PAW file is pslibrary's, regenerated with an added f projector that was set by agreement with VASP."], "structure": {"cell": {"a": 7.509, "b": 15.356, "c": 8.052}, "sites": [["Li", "4c", 0.1601, 0.25, 0.0334], ["Pr", "8d", 0.0285, 0.6025, 0.6903], ["Pr", "8d", 0.1765, 0.6278, 0.1802], ["Ge", "4c", 0.0148, 0.25, 0.5797], ["Ge", "4c", 0.2672, 0.25, 0.3702], ["Ge", "8d", 0.1548, 0.0361, 0.9689]], "relaxed_in": "r²SCAN", "starting_structure": "a calculated one from the Materials Project"}, "values": {"band_gap_eV": 0.0}, "ground_state": {"method": "r²SCAN", "program": "our DFT code", "energy_above_hull_meV_per_atom": 0, "band_gap_eV": 0.0, "magnetic_order_without_4f_moments": "none"}, "run_times": {"this_property": ["Our DFT code, HSE06 single point with band energies (36 atoms, 8 k-points, bands at 9 k-points): 15 min on 32 vCPUs (AMD EPYC)."]}}